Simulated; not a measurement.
{"series": "Substitutes for B, and its vacancy, at the 30° Shockley partial (As core) in BAs", "what_changes": "the defect", "about": "These values are gathered from the members' own records, and the series may have further members that aren't given here. A pair of members is compared in the methods that have both. The methods disagree on it if two put it in opposite orders, each by more than any stated margin, and it's otherwise too close to tell if one is within that margin. Signs are counted likewise. A percentage is null where the mean size is within the margin. Agreement between methods doesn't show that they're right.", "quantities": [{"quantity": "the binding energy at the best place found, with the Fermi level at mid-gap unless a note says otherwise, in eV (positive for attraction)", "methods_and_checks": ["Plane-wave PAW DFT, on periodic arrays of dislocations 1 to 4 nm apart. r²SCAN relaxed the structures, and the other methods are single points. This kind of calculation missed its small check against measurements. In Si, r²SCAN binds neutral O 44% and neutral B 90% more strongly than measured, and neutral Au 53% more weakly, though measurements average over sites. A weaker check of sites, mostly against images of nitride alloys, passed with 9 of 10: in eight cases in GaN, AlN and diamond (four from one experiment) r²SCAN puts the solute on the observed side of the core, as its size alone would, and in GaN it picks the dislocation that gathers more Al, but not the one that gathers more Mg. Binding energies in other hosts, and the charge levels, are unchecked."], "members": [{"member": "vacancy", "note": "Its charge is −1 at the core and −1 in the perfect crystal. In r²SCAN the clean cell would itself take up charge at that Fermi level, so the neutral line isn't the true reference there. Its record lists other doubts.", "r²SCAN": 1.75, "HSE06": 1.8, "dielectric-dependent r²SCAN hybrid": 1.77}, {"member": "Be", "note": "Its charge is −1 at the core and −1 in the perfect crystal. In r²SCAN the clean cell would itself take up charge at that Fermi level, so the neutral line isn't the true reference there. Its record lists other doubts.", "r²SCAN": 0.72, "HSE06": 0.75, "dielectric-dependent r²SCAN hybrid": 0.75}, {"member": "C", "note": "Its charge is −1 at the core and +1 in the perfect crystal. In r²SCAN the clean cell would itself take up charge at that Fermi level, so the neutral line isn't the true reference there. Its record lists other doubts.", "HSE06": 0.3}, {"member": "Mg", "note": "Its charge is −1 at the core and −1 in the perfect crystal. In r²SCAN the clean cell would itself take up charge at that Fermi level, so the neutral line isn't the true reference there. Its record lists other doubts.", "r²SCAN": 1.61, "HSE06": 1.64, "dielectric-dependent r²SCAN hybrid": 1.64}, {"member": "Al", "note": "In r²SCAN the clean cell would itself take up charge at that Fermi level, so the neutral line isn't the true reference there.", "r²SCAN": 0.91, "HSE06": 0.93, "dielectric-dependent r²SCAN hybrid": 0.92}, {"member": "Si", "note": "Its charge is −1 at the core and +1 in the perfect crystal. In r²SCAN the clean cell would itself take up charge at that Fermi level, so the neutral line isn't the true reference there. Its record lists other doubts.", "r²SCAN": 0.98, "HSE06": 0.77, "dielectric-dependent r²SCAN hybrid": 0.91}, {"member": "P", "note": "Its charge is 0 at the core and +1 in the perfect crystal. The guest has left its site and is bonded to B, as when it changes places with a neighbour, both at the core and in the perfect crystal. In r²SCAN the clean cell would itself take up charge at that Fermi level, so the neutral line isn't the true reference there.", "r²SCAN": 1.7, "HSE06": 1.65, "dielectric-dependent r²SCAN hybrid": 1.71}, {"member": "Ti", "note": "In r²SCAN the clean cell would itself take up charge at that Fermi level, so the neutral line isn't the true reference there. Its record lists other doubts.", "r²SCAN": 1.99, "HSE06": 1.98, "dielectric-dependent r²SCAN hybrid": 1.97}, {"member": "Cr", "note": "Its charge is −1 at the core and 0 in the perfect crystal. In r²SCAN the clean cell would itself take up charge at that Fermi level, so the neutral line isn't the true reference there. Its record lists other doubts.", "r²SCAN": 1.76, "HSE06": 1.96, "dielectric-dependent r²SCAN hybrid": 1.91}, {"member": "Mn", "note": "Its charge is −1 at the core and −1 in the perfect crystal. The main value in HSE06 and the dielectric-dependent r²SCAN hybrid is for another structure at the core, which was relaxed with 5 μB, while r²SCAN's has 3. In r²SCAN the clean cell would itself take up charge at that Fermi level, so the neutral line isn't the true reference there. Its record lists other doubts.", "r²SCAN": 1.56, "HSE06": 1.62, "dielectric-dependent r²SCAN hybrid": 1.6}, {"member": "Fe", "note": "Its charge is −2 at the core and −1 in the perfect crystal. In r²SCAN the clean cell would itself take up charge at that Fermi level, so the neutral line isn't the true reference there. Its record lists other doubts.", "r²SCAN": 1.68, "HSE06": 1.39, "dielectric-dependent r²SCAN hybrid": 1.54}, {"member": "Ni", "note": "Its charge is −1 at the core and −1 in the perfect crystal. In r²SCAN the clean cell would itself take up charge at that Fermi level, so the neutral line isn't the true reference there. Its record lists other doubts.", "r²SCAN": 1.91, "HSE06": 1.85, "dielectric-dependent r²SCAN hybrid": 1.82}, {"member": "Cu", "note": "Its charge is −1 at the core and −1 in the perfect crystal. In r²SCAN the clean cell would itself take up charge at that Fermi level, so the neutral line isn't the true reference there. Its record lists other doubts.", "r²SCAN": 1.61, "HSE06": 1.7, "dielectric-dependent r²SCAN hybrid": 1.68}, {"member": "Zn", "note": "Its charge is −1 at the core and −1 in the perfect crystal. In r²SCAN the clean cell would itself take up charge at that Fermi level, so the neutral line isn't the true reference there. Its record lists other doubts.", "r²SCAN": 1.15, "HSE06": 1.22, "dielectric-dependent r²SCAN hybrid": 1.19}, {"member": "Ga", "note": "In r²SCAN the clean cell would itself take up charge at that Fermi level, so the neutral line isn't the true reference there.", "r²SCAN": 0.82, "HSE06": 0.85, "dielectric-dependent r²SCAN hybrid": 0.83}, {"member": "Ge", "note": "Its charge is −1 at the core and +1 in the perfect crystal. In r²SCAN the clean cell would itself take up charge at that Fermi level, so the neutral line isn't the true reference there. Its record lists other doubts.", "r²SCAN": 0.9, "HSE06": 0.69, "dielectric-dependent r²SCAN hybrid": 0.83}, {"member": "As", "note": "Its charge is 0 at the core and +1 in the perfect crystal. In r²SCAN the clean cell would itself take up charge at that Fermi level, so the neutral line isn't the true reference there.", "r²SCAN": 1.61, "HSE06": 1.55, "dielectric-dependent r²SCAN hybrid": 1.62}, {"member": "Cd", "note": "Its charge is −1 at the core and −1 in the perfect crystal. In r²SCAN the clean cell would itself take up charge at that Fermi level, so the neutral line isn't the true reference there. Its record lists other doubts.", "r²SCAN": 1.62, "HSE06": 1.64, "dielectric-dependent r²SCAN hybrid": 1.65}, {"member": "In", "note": "In r²SCAN the clean cell would itself take up charge at that Fermi level, so the neutral line isn't the true reference there.", "r²SCAN": 1.28, "HSE06": 1.29, "dielectric-dependent r²SCAN hybrid": 1.29}, {"member": "Sn", "note": "Its charge is −1 at the core and +1 in the perfect crystal. In r²SCAN the clean cell would itself take up charge at that Fermi level, so the neutral line isn't the true reference there. Its record lists other doubts.", "r²SCAN": 1.46, "HSE06": 1.23, "dielectric-dependent r²SCAN hybrid": 1.4}, {"member": "Au", "note": "Its charge is −1 at the core and −1 in the perfect crystal. In r²SCAN the clean cell would itself take up charge at that Fermi level, so the neutral line isn't the true reference there. Its record lists other doubts.", "r²SCAN": 2.0, "HSE06": 2.03, "dielectric-dependent r²SCAN hybrid": 2.04}]}]}